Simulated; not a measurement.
{"material": "amorphous Ge₁₄S₄₇Se₂₃Te₁₆", "family": "infrared chalcogenide glasses", "design": {"base": "S", "second": "Se", "second_percent": 23, "third": "Te", "third_percent": 16, "fourth": "Ge", "fourth_percent": 14}, "nominal_atomic_percent": {"Ge": 14.0, "S": 47.0, "Se": 23.0, "Te": 16.0}, "method": "One cell of this glass, which learned potentials quenched from the melt and DFT then relaxed. One cell's values scatter about the glass's. The melts were cooled under a load, which was chosen to bring six trial glasses near their measured densities. So fast a quench leaves more disorder than a real glass has, and the composition may really crystallise or unmix. VASP then calculated the cells in r²SCAN+rVV10 at one k-point, without spin. A cell counts as relaxed if no force is over 0.15 eV/Å. A learned potential proposes how the ions follow a strain or a field, and directions in which it slides are pinned. That can leave one cell's modulus a fifth too high. The moduli are Voigt's averages, an upper bound. Neighbours are counted within 0.4 Å of the sum of their covalent radii but not across four-membered rings, and their means are over the atoms. The mean bond length averages each kind of bond's median. The formation energy is from the elements' crystals and molecules, whose runs had their own cutoff and k-meshes, with no correction. The electrons' responses are plain r²SCAN's. The spectrum is of independent electrons on a finer mesh, with the empty bands raised by HSE06's shift. Tauc's line is fitted where α is 100,000 to 400,000 per cm. The index is at 1550 nm, from that spectrum alone. The index leaves out the defects' absorption, below the Tauc gap or under 0.25 eV in r²SCAN. A nearly gapless cell's index can be a fifth from the others'.", "check_against_measurements": {"summary": "Against measurements on chalcogenide films and glasses, this method's mean error, and its root-mean-square error in a change, were: density 3% low and 4% (32 cases, and 1 with no value); Young's modulus 14% low and 20% (32 cases); index 7% high and 11% (18 cases); dielectric constant κ 4% high and 24% (8 cases, and 2 with no value); Tauc gap 22% low and 29% (27 cases). Over amorphous materials of all sorts, they were 1% high and 2% for 50 bond lengths, and 1% high and 13% for 53 coordination numbers. Between like materials the Tauc gap did no better than predicting no change. There were too few cases to judge dielectric constant κ. No formation energy or thermal conductivity was compared.", "properties": {"density": {"bar": "met", "least_change_taken_as_resolved": "10%"}, "Young's modulus": {"bar": "missed, with an error in a change of 20%, against a bar of 13% and 44% for predicting no change", "least_change_taken_as_resolved": "22%"}, "refractive index": {"bar": "missed, with an error in a change of 11%, against a bar of 3.5% and 22% for predicting no change", "least_change_taken_as_resolved": "13%"}, "mean bond length": {"bar": "missed, with an error in a change of 2.7% among films, against a bar of 2% and 22% for predicting no change", "least_change_taken_as_resolved": "4%"}, "mean coordination number": {"bar": "missed, with an error in a change of 13% (15% among films), against a bar of 10% and 69% for predicting no change", "least_change_taken_as_resolved": "17%"}}, "failed": {"Tauc gap, between like materials": "an error in a change of 29%, against a bar of 9% and 24% for predicting no change"}}, "atoms_in_the_cell": {"Ge": 14, "S": 47, "Se": 23, "Te": 16}, "density_g_per_cm3": 3.657, "youngs_modulus_gpa": 15.248, "mean_coordination": 2.34, "mean_bond_length_angstrom": 2.332, "formation_energy_ev_per_atom": -0.05, "refractive_index": 2.62, "tauc_gap_ev": 1.263, "bulk_modulus_gpa": 12.507, "shear_modulus_gpa": 5.879, "hse06_gap_between_levels_at_gamma_ev": 1.787, "failures": ["It gave no response to a field. Its Born charges missed their sum rule by over 0.1 e an atom, as a stalled run's can, and it is left out."], "structure_from_the_learned_potential": {"cubic_cell_side_angstrom": 14.185, "positions_angstrom": {"Ge": [[13.943, 2.448, 8.252], [1.166, 1.579, 11.206], [8.888, 4.665, 12.461], [11.228, 9.571, 4.331], [7.993, 9.369, 3.235], [6.875, 5.262, 5.538], [5.91, 6.262, 13.063], [6.936, 12.78, 6.34], [7.14, 10.025, 7.545], [5.914, 3.213, 11.426], [9.975, 1.409, 13.378], [0.961, 12.11, 11.59], [6.401, 9.151, 10.814], [0.034, 0.338, 5.677]], "S": [[9.289, 10.62, 4.57], [13.54, 4.285, 7.065], [4.973, 7.472, 0.509], [11.959, 2.126, 14.142], [11.01, 13.142, 1.099], [1.961, 2.318, 8.052], [11.417, 9.36, 7.513], [11.057, 4.94, 12.048], [8.318, 11.895, 7.901], [5.423, 9.907, 8.952], [10.735, 0.861, 11.331], [3.643, 4.52, 4.618], [1.868, 10.973, 13.295], [9.381, 7.958, 2.243], [5.5, 1.886, 3.592], [11.931, 7.409, 7.098], [4.387, 0.209, 12.336], [11.544, 4.13, 6.644], [11.947, 8.665, 12.001], [7.127, 10.74, 1.691], [8.075, 6.487, 13.449], [2.423, 11.735, 9.878], [13.941, 8.458, 12.425], [12.394, 10.085, 2.519], [6.746, 6.501, 7.41], [2.289, 3.087, 12.438], [10.702, 4.006, 2.499], [4.291, 0.58, 0.153], [6.178, 10.749, 5.644], [6.265, 8.18, 4.119], [0.888, 14.093, 12.653], [6.723, 6.265, 3.534], [9.209, 13.884, 0.476], [8.463, 2.972, 13.865], [4.23, 3.26, 2.913], [11.738, 2.306, 2.0], [1.761, 13.369, 6.322], [4.324, 3.582, 9.883], [12.908, 0.626, 7.468], [5.28, 4.147, 13.365], [8.507, 3.731, 5.432], [12.937, 13.529, 4.106], [2.181, 0.762, 9.375], [2.799, 4.42, 10.976], [12.38, 10.479, 6.077], [0.167, 13.307, 2.647], [4.973, 4.066, 6.03]], "Se": [[5.287, 7.062, 10.905], [5.992, 10.573, 12.638], [13.41, 2.732, 10.503], [0.439, 2.396, 4.517], [0.747, 7.446, 3.31], [6.357, 0.854, 11.605], [11.852, 11.876, 13.649], [10.931, 7.925, 13.789], [9.348, 13.888, 10.069], [1.71, 10.958, 4.333], [0.226, 6.318, 12.272], [2.964, 7.564, 13.779], [3.354, 8.033, 6.445], [13.134, 11.582, 10.586], [8.782, 9.315, 10.635], [10.432, 4.052, 8.556], [0.676, 8.301, 9.033], [7.998, 13.933, 4.547], [5.196, 14.098, 7.222], [3.892, 12.746, 1.084], [8.389, 7.986, 7.44], [7.823, 4.184, 10.417], [3.039, 9.364, 12.224]], "Te": [[1.658, 1.219, 2.645], [2.546, 9.263, 2.744], [10.097, 0.39, 5.886], [0.837, 7.548, 6.557], [10.472, 10.09, 0.917], [3.031, 10.525, 6.59], [8.56, 11.149, 12.453], [10.957, 7.051, 4.793], [11.1, 6.198, 9.938], [3.835, 0.33, 5.0], [5.49, 12.167, 2.951], [13.619, 5.205, 0.268], [8.406, 3.227, 3.048], [1.53, 5.409, 1.994], [8.737, 1.294, 8.105], [0.667, 10.801, 8.493]]}}, "structure_relaxed_by_dft": {"cubic_cell_side_angstrom": 14.257, "positions_angstrom": {"Ge": [[14.099, 2.41, 8.228], [1.147, 1.483, 11.235], [8.964, 4.655, 12.503], [11.228, 9.745, 4.403], [8.009, 9.49, 3.271], [6.882, 5.446, 5.53], [5.975, 6.281, 13.078], [6.958, 12.956, 6.428], [7.073, 10.17, 7.575], [5.954, 3.14, 11.58], [10.108, 1.406, 13.524], [0.905, 12.066, 11.556], [6.422, 9.158, 10.802], [0.078, 0.259, 5.67]], "S": [[9.289, 10.818, 4.563], [13.73, 4.321, 7.119], [4.979, 7.504, 0.429], [12.061, 2.21, 0.065], [11.175, 13.209, 1.044], [2.058, 2.238, 8.093], [11.435, 9.437, 7.57], [11.138, 4.95, 12.073], [8.248, 12.024, 8.038], [5.347, 9.887, 8.965], [10.919, 0.778, 11.526], [3.627, 4.62, 4.76], [1.895, 10.957, 13.257], [9.369, 8.006, 2.342], [5.542, 2.084, 3.688], [11.934, 7.499, 7.104], [4.358, 0.03, 12.377], [11.725, 4.242, 6.715], [12.105, 8.616, 12.203], [7.271, 10.848, 1.622], [8.152, 6.514, 13.457], [2.368, 11.718, 9.857], [14.093, 8.342, 12.582], [12.449, 10.193, 2.594], [6.745, 6.665, 7.416], [2.292, 2.921, 12.546], [10.711, 4.215, 2.43], [4.011, 0.278, 0.108], [6.168, 10.957, 5.662], [6.229, 8.391, 4.17], [0.74, 14.04, 12.634], [6.565, 6.46, 3.544], [9.337, 13.944, 0.519], [8.547, 2.954, 13.925], [4.176, 3.354, 3.005], [11.79, 2.501, 2.086], [1.825, 13.393, 6.327], [4.351, 3.441, 10.027], [13.02, 0.599, 7.473], [5.349, 4.164, 13.477], [8.59, 3.975, 5.434], [12.996, 13.576, 4.104], [2.217, 0.684, 9.424], [2.841, 4.287, 11.124], [12.389, 10.599, 6.157], [0.058, 13.384, 2.564], [5.023, 4.179, 6.098]], "Se": [[5.357, 7.028, 10.899], [6.023, 10.484, 12.703], [13.532, 2.724, 10.481], [0.477, 2.349, 4.556], [0.583, 7.5, 3.175], [6.373, 0.781, 11.869], [11.92, 11.846, 13.689], [11.074, 7.89, 13.981], [9.43, 13.936, 10.31], [1.771, 11.049, 4.194], [0.228, 6.175, 12.318], [2.988, 7.534, 13.734], [3.283, 8.103, 6.302], [13.173, 11.469, 10.536], [8.787, 9.396, 10.61], [10.598, 4.156, 8.611], [0.662, 8.308, 8.953], [8.055, 14.193, 4.721], [5.255, 0.114, 7.258], [3.924, 12.552, 1.151], [8.383, 8.154, 7.548], [7.854, 4.092, 10.496], [3.054, 9.342, 12.173]], "Te": [[1.634, 1.165, 2.66], [2.449, 9.246, 2.653], [10.187, 0.409, 6.087], [0.758, 7.645, 6.462], [10.575, 10.112, 0.954], [3.006, 10.618, 6.507], [8.583, 11.063, 12.611], [10.831, 7.233, 4.813], [11.131, 6.29, 10.036], [3.973, 0.425, 5.018], [5.87, 12.533, 2.752], [13.771, 5.084, 0.262], [8.47, 3.392, 3.087], [1.525, 5.415, 2.051], [8.933, 1.321, 8.362], [0.634, 10.821, 8.424]]}}, "run_times": ["melt and quench on a learned NEP in LAMMPS, and an anneal on PET-MAD-S 1.6, 6 runs (100 atoms): 852 to 1,096 s each on 4 vCPUs (AMD EPYC, Intel Xeon).", "r²SCAN+rVV10 relaxation in VASP, 6 runs (100 atoms): 532 to 2,038 s each on 16 vCPUs (AMD EPYC, Intel Xeon).", "r²SCAN response to a field in VASP, with no result, 2 runs: 116 to 121 s each on 16 vCPUs (AMD EPYC, Intel Xeon).", "r²SCAN+rVV10 elastic constants in VASP, 6 runs (100 atoms): 731 to 1,396 s each on 16 vCPUs (AMD EPYC).", "HSE06 levels in VASP, 4 runs (100 atoms): 176 to 1,462 s each on 16 vCPUs (AMD EPYC).", "r²SCAN optical spectrum in VASP, 4 runs (100 atoms): 635 to 1,355 s each on 16 vCPUs (AMD EPYC, Intel Xeon).", "r²SCAN response to a field in VASP, 2 runs (100 atoms): 1,551 to 2,762 s each on 16 vCPUs (Intel Xeon).", "r²SCAN+rVV10 force constants in VASP (100 atoms): 521 s on 16 vCPUs (Intel Xeon)."]}